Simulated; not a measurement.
{"formula": "NaNbS6", "space_group": "Cc", "property": "electronic permittivity and Born charges", "method": {"name": "HSE06 perturbation theory, with the ions held, on the structure from r²SCAN", "program": "dft", "known_error": "In our tests of HSE06 on 19 crystals without moments, the electronic permittivity was typically 2% from the measured one, and at worst 35% too low."}, "notes": ["The indices and the reflectance, at normal incidence, hold well below the gap and above the vibrations, and the polarisability is by Clausius and Mossotti's relation. A single permittivity is a mean over directions, and the single index and the reflectance follow from the mean electronic permittivity. The principal indices are listed lowest first, and the birefringence is their spread.", "Tensors have x along a and y in the plane of a and b, and a Born tensor is that of the atom at its site's listed position, with a row for each direction of the field. An element's sites are numbered in the structure's order.", "The structure's stability wasn't tested in HSE06.", "The remaining notes are on the crystal's structure and ground state.", "The gap in r²SCAN is typically 20 to 30% too narrow, by our tests."], "structure": {"cell": {"a": 7.547, "b": 12.801, "c": 7.237, "beta": 97.36}, "sites": [["Na", "4a", 0, 0.1685, 0], ["Nb", "4a", 0.0086, 0.4862, 0.2526], ["S", "4a", 0.1035, 0.3618, 0.517], ["S", "4a", 0.1598, 0.3907, 0.0101], ["S", "4a", 0.2576, 0.0268, 0.4687], ["S", "4a", 0.3117, 0.1402, 0.2825], ["S", "4a", 0.3347, 0.4707, 0.1999], ["S", "4a", 0.401, 0.1943, 0.826]], "relaxed_in": "r²SCAN", "starting_structure": "a calculated one from the Materials Cloud three-dimensional crystals database, as copied in the data set Massive Atomic Diversity"}, "values": {"electronic_permittivity": 5.54, "refractive_index": 2.35, "principal_refractive_indices": [2.182, 2.208, 2.645], "birefringence": 0.463, "reflectance_below_the_gap": 0.163, "electronic_polarisability_Å3_per_formula_unit": 24.9, "electronic_permittivity_tensor": [[4.78, 0, -0.21], [0, 4.88, 0], [-0.21, 0, 6.98]], "born_charges_e": [{"site": "Na", "mean": 1.42, "tensor": [[1.53, 0.17, 0.17], [-0.14, 1.55, 0.06], [0.15, 0.16, 1.17]]}, {"site": "Nb", "mean": 2.16, "tensor": [[1.44, -0.3, -0.72], [-0.34, 1.58, -0.19], [-0.81, -0.29, 3.46]]}, {"site": "S1", "mean": -0.45, "tensor": [[-0.01, 0.25, 0.22], [0.82, -0.46, 0.56], [0.42, 0.73, -0.87]]}, {"site": "S2", "mean": -0.31, "tensor": [[0.08, 0.56, 0.58], [0.19, -0.25, -0.01], [0.7, 0.32, -0.75]]}, {"site": "S3", "mean": -0.46, "tensor": [[-0.78, 0.02, 0.39], [0.36, 0.22, -0.43], [-0.21, -0.55, -0.83]]}, {"site": "S4", "mean": -0.77, "tensor": [[-0.55, 0.47, -0.37], [0.3, -0.97, 0.09], [-0.51, -0.08, -0.79]]}, {"site": "S5", "mean": -0.77, "tensor": [[-1.24, 0.02, -0.28], [0.24, -0.4, 0.23], [0.14, 0.33, -0.66]]}, {"site": "S6", "mean": -0.82, "tensor": [[-0.47, 0.22, 0.01], [0.54, -1.27, 0.38], [0.13, -0.16, -0.73]]}]}, "ground_state": {"method": "r²SCAN", "program": "dft", "energy_above_hull_meV_per_atom": 0, "magnetic_order": "none"}, "run_times": {"this_property": ["HSE06 single point (16 atoms, 18 k-points): 24 s on 16 vCPUs (Intel Xeon).", "HSE06 DFPT permittivity and Born charges with their ground state (16 atoms, 18 k-points, further k-points of its own for the field's response): 1.9 min on 32 vCPUs (Intel Xeon).", "Together these used 68 vCPU-minutes."]}}